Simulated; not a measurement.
{"formula": "KGdSiS4", "space_group": "P2_1", "property": "electric field gradients and quadrupole couplings", "method": {"name": "r²SCAN+rVV10", "program": "dft", "known_error": "In our tests on 74 crystals, none a known magnet or with a U, 83 quadrupole couplings lay typically 10% from the measured ones, but small ones can be far off, and in four salts with nearly degenerate d orbitals Fe's Mössbauer splittings were mostly 1.6 to 3 times too large."}, "notes": ["The gradients are for atoms at rest. Vzz is the tensor's principal value of largest size. A coupling is the size of eQVzz/h, for the isotope's tabulated quadrupole moment Q (Stone, IAEA, INDC(NDS)-0833, 2021). A site's number counts its element's sites in the structure's order.", "Spin–orbit coupling is left out, which can move the gradients at and beside Gd. In our tests it moved some heavy elements' by next to nothing, and Bi's in Bi₂Se₃ by over half.", "The gradient at Gd is less sure than the known error says: in our tests on three metals, Gd's was 0.4 to 1.6 times the measured one.", "The gradients are those of the magnetic state, whose order, uneven filling of the orbitals or slight distortion can give a site a gradient or an asymmetry that the structure's symmetry forbids. Where it makes a site's atoms differ, the largest is given. An NQR line leaves out the hyperfine field of that order, which would split it.", "The remaining notes are on the crystal's structure and ground state.", "The gap in r²SCAN+rVV10 is typically 20 to 30% too narrow, by our tests.", "r²SCAN+rVV10 can choose the wrong magnetic order, or give one to a crystal that really has none."], "caution": "Some of these results are doubtful; see the notes after them.", "values": {"sites": {"K": {"Vzz_1e21_V_per_m2": 0.89, "asymmetry": 0.36, "Vzz_axis": "at 52° to its shortest bond (to S)", "isotope": "39K", "quadrupole_coupling_size_MHz": 1.3, "highest_NQR_line_MHz": 0.666}, "Gd": {"Vzz_1e21_V_per_m2": -7.78, "asymmetry": 0.92, "isotope": "155Gd", "quadrupole_coupling_size_MHz": 239, "highest_NQR_line_MHz": 135}, "Si": {"Vzz_1e21_V_per_m2": -1.13, "asymmetry": 0.49}, "S1": {"Vzz_1e21_V_per_m2": 10.0, "asymmetry": 0.27, "isotope": "33S", "quadrupole_coupling_size_MHz": 16.8, "highest_NQR_line_MHz": 8.49}, "S2": {"Vzz_1e21_V_per_m2": 8.45, "asymmetry": 0.34, "isotope": "33S", "quadrupole_coupling_size_MHz": 14.2, "highest_NQR_line_MHz": 7.23}, "S3": {"Vzz_1e21_V_per_m2": 8.64, "asymmetry": 0.09, "isotope": "33S", "quadrupole_coupling_size_MHz": 14.5, "highest_NQR_line_MHz": 7.26}, "S4": {"Vzz_1e21_V_per_m2": 8.16, "asymmetry": 0.17, "isotope": "33S", "quadrupole_coupling_size_MHz": 13.7, "highest_NQR_line_MHz": 6.88}}}, "structure": {"cell": {"a": 6.402, "b": 6.585, "c": 8.503, "beta": 107.82}, "sites": [["K", "2a", 0.2299, 0, 0.4348], ["Gd", "2a", 0.2703, 0.9824, 0.949], ["Si", "2a", 0.2821, 0.5166, 0.1803], ["S", "2a", 0.0864, 0.5159, 0.3377], ["S", "2a", 0.0847, 0.5641, 0.932], ["S", "2a", 0.48, 0.2513, 0.2099], ["S", "2a", 0.4791, 0.2516, 0.773]], "relaxed_in": "r²SCAN+rVV10", "starting_structure": "a calculated one from the Open Quantum Materials Database"}, "ground_state": {"method": "r²SCAN+rVV10", "program": "dft", "energy_above_hull_meV_per_atom": 0, "magnetic_order": "antiferromagnetic", "kind_of_order_is_decided_in_this_method": false}, "notes_on_the_results": {"notes": ["Where the asymmetry is near 1, Vzz's sign and axis say little.", "The remaining notes are on the crystal's structure and ground state.", "The magnetic order is undecided, since the lowest states are too close to rank with confidence."]}, "run_times": {"this_property": ["r²SCAN+rVV10 single point with electric field gradients (14 atoms, 120 k-points, spin-polarised): 1.9 min on 16 vCPUs (Intel Xeon)."]}}